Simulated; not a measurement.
{"formula": "ZrGeMoO6", "space_group": "P4_2nm", "property": "electric field gradients and quadrupole couplings", "method": {"name": "r²SCAN+U (U = 2.7 eV on Mo)", "program": "dft", "known_error": "In our tests on 74 crystals, none a known magnet or with a U, 83 quadrupole couplings lay typically 10% from the measured ones, but small ones can be far off, and in four salts with nearly degenerate d orbitals Fe's Mössbauer splittings were mostly 1.6 to 3 times too large."}, "notes": ["The gradients are for atoms at rest. Vzz is the tensor's principal value of largest size. A coupling is the size of eQVzz/h, for the isotope's tabulated quadrupole moment Q (Stone, IAEA, INDC(NDS)-0833, 2021). A site's number counts its element's sites in the structure's order.", "The gradients are those of the magnetic state, whose order, uneven filling of the orbitals or slight distortion can give a site a gradient or an asymmetry that the structure's symmetry forbids. Where it makes a site's atoms differ, the largest is given. An NQR line leaves out the hyperfine field of that order, which would split it.", "The remaining notes are on the crystal's structure and ground state.", "The gap in r²SCAN+U may be too narrow, but a U on Mo or W can also open a gap in a crystal that is really a metal.", "r²SCAN+U can choose the wrong magnetic order, or give one to a crystal that really has none."], "caution": "The crystal's structure or ground state is in some doubt; see the notes after the results.", "values": {"sites": {"Zr": {"Vzz_1e21_V_per_m2": 6.84, "asymmetry": 0.2, "isotope": "91Zr", "quadrupole_coupling_size_MHz": 29.1, "highest_NQR_line_MHz": 8.67}, "Ge": {"Vzz_1e21_V_per_m2": 1.75, "asymmetry": 0.23, "isotope": "73Ge", "quadrupole_coupling_size_MHz": 8.27, "highest_NQR_line_MHz": 1.37}, "Mo": {"Vzz_1e21_V_per_m2": -17.4, "asymmetry": 0.68, "isotope": "95Mo", "quadrupole_coupling_size_MHz": 9.26, "highest_NQR_line_MHz": 2.58}, "O1": {"Vzz_1e21_V_per_m2": 6.41, "asymmetry": 0.71, "Vzz_axis": "at 24° to its shortest bond (to Ge)", "isotope": "17O", "quadrupole_coupling_size_MHz": 3.97, "highest_NQR_line_MHz": 1.1}, "O2": {"Vzz_1e21_V_per_m2": 6.62, "asymmetry": 0.22, "Vzz_axis": "towards a neighbouring Ge", "isotope": "17O", "quadrupole_coupling_size_MHz": 4.1, "highest_NQR_line_MHz": 1.22}, "O3": {"Vzz_1e21_V_per_m2": 8.18, "asymmetry": 0.59, "Vzz_axis": "at 15° to its shortest bond (to Ge)", "isotope": "17O", "quadrupole_coupling_size_MHz": 5.06, "highest_NQR_line_MHz": 1.43}}}, "structure": {"cell": {"a": 4.662, "c": 9.286}, "sites": [["Zr", "2a", 0, 0, 0], ["Ge", "2a", 0, 0, 0.3377], ["Mo", "2a", 0, 0, 0.6719], ["O", "4c", 0.1856, 0.1856, 0.4945], ["O", "4c", 0.1943, 0.1943, 0.1827], ["O", "4c", 0.2125, 0.2125, 0.8356]], "relaxed_in": "r²SCAN+U (U = 2.7 eV on Mo)", "starting_structure": "a calculated one from the Alexandria database"}, "ground_state": {"method": "r²SCAN+U", "program": "dft", "energy_above_hull_meV_per_atom": 95, "magnetic_order": "antiferromagnetic"}, "notes_on_the_results": {"notes": ["By Löwdin's projections, O1's p orbital along the axis of Vzz holds 1.58 electrons, and the two across it 1.72 each on average; O2's p orbital along the axis of Vzz holds 1.57 electrons, and the two across it 1.72 each on average; O3's p orbital along the axis of Vzz holds 1.55 electrons, and the two across it 1.73 each on average. These counts move charge from anions to cations, so they compare only between sites with like neighbours, and to about 0.03 electron. In our tests an imbalance of under 0.2 electron followed the gradient poorly.", "The remaining notes are on the crystal's structure and ground state.", "The electrons with a U may settle in several states, and this is the lowest that a search found in this cell."]}, "run_times": {"this_property": ["r²SCAN+U single point with electric field gradients (36 atoms, 100 k-points, spin-polarised): 30 s on 16 vCPUs (AMD EPYC).", "r²SCAN+U single point (36 atoms, 100 k-points, spin-polarised): 39 s on 16 vCPUs (AMD EPYC).", "Together these used 18 vCPU-minutes."]}}